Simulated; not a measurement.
{"formula": "Sc2(TeO3)3", "space_group": "Pnma", "property": "electric field gradients and quadrupole couplings", "method": {"name": "r²SCAN", "program": "dft", "known_error": "In our tests on 74 crystals, 83 quadrupole couplings of various elements lay typically 10% from the measured ones, and within 25% four times in five, though small ones can be far off."}, "notes": ["The gradients are for atoms at rest. Vzz is the tensor's principal value of largest size. A coupling is the size of eQVzz/h, for the isotope's tabulated quadrupole moment Q (Stone, IAEA, INDC(NDS)-0833, 2021). A site's number counts its element's sites in the structure's order.", "Spin–orbit coupling is left out, which can move the gradients at and beside Te. In our tests it moved some heavy elements' by next to nothing, and Bi's in Bi₂Se₃ by over half.", "The remaining notes are on the crystal's structure and ground state.", "The gap in r²SCAN is typically 20 to 30% too narrow, by our tests."], "values": {"sites": {"Sc": {"Vzz_1e21_V_per_m2": 2.05, "asymmetry": 0.58, "Vzz_axis": "at 31° to its shortest bond (to O)", "isotope": "45Sc", "quadrupole_coupling_size_MHz": 10.9, "highest_NQR_line_MHz": 2.26}, "Te1": {"Vzz_1e21_V_per_m2": -46.3, "asymmetry": 0.11}, "Te2": {"Vzz_1e21_V_per_m2": -48.3, "asymmetry": 0.06}, "O1": {"Vzz_1e21_V_per_m2": 8.55, "asymmetry": 0.35, "isotope": "17O", "quadrupole_coupling_size_MHz": 5.29, "highest_NQR_line_MHz": 1.55}, "O2": {"Vzz_1e21_V_per_m2": 8.94, "asymmetry": 0.28, "isotope": "17O", "quadrupole_coupling_size_MHz": 5.54, "highest_NQR_line_MHz": 1.64}, "O3": {"Vzz_1e21_V_per_m2": 9.63, "asymmetry": 0.14, "isotope": "17O", "quadrupole_coupling_size_MHz": 5.96, "highest_NQR_line_MHz": 1.78}, "O4": {"Vzz_1e21_V_per_m2": 8.84, "asymmetry": 0.35, "isotope": "17O", "quadrupole_coupling_size_MHz": 5.47, "highest_NQR_line_MHz": 1.6}, "O5": {"Vzz_1e21_V_per_m2": 11.3, "asymmetry": 0.2, "isotope": "17O", "quadrupole_coupling_size_MHz": 7.02, "highest_NQR_line_MHz": 2.09}}}, "structure": {"cell": {"a": 8.037, "b": 18.213, "c": 5.398}, "sites": [["Sc", "8d", 0.1854, 0.0637, 0.2094], ["Te", "4c", 0.1488, 0.25, 0.2732], ["Te", "8d", 0.135, 0.6292, 0.1882], ["O", "4c", 0.3533, 0.25, 0.45], ["O", "8d", 0.0626, 0.5716, 0.9038], ["O", "8d", 0.1513, 0.1227, 0.5371], ["O", "8d", 0.182, 0.5407, 0.3794], ["O", "8d", 0.2058, 0.1719, 0.0538]], "relaxed_in": "r²SCAN", "starting_structure": "a guess, made by putting other elements into another crystal's structure, and relaxing or resizing it with learned potentials"}, "ground_state": {"method": "r²SCAN", "program": "dft", "energy_above_hull_meV_per_atom": 0, "magnetic_order": "none"}, "run_times": {"this_property": ["r²SCAN single point with electric field gradients (56 atoms, 48 k-points): 38 s on 16 vCPUs (Intel Xeon)."]}}